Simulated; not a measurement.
{"formula": "Sc4MgRhGa2", "space_group": "R-3m", "property": "relaxed structure and formation energy", "method": {"name": "r²SCAN", "program": "dft", "known_error": "On alloys and other crystals with few anions or none in our tests, it missed measured formation enthalpies by 0.05 eV per atom and volumes by 1.5% on average. Its competing phases and elements may have used any of our builds. Put on one zero, their energies agreed within 0.13 meV per atom in nine of ten, but about one magnetic run in fifty ended in another state."}, "notes": ["A learned potential took the relaxation's first steps, and DFT finished it. No distortion of lower symmetry was looked for, except any that an order of spins or orbitals brings, so the crystal may be unstable against one.", "The hull is built from a list of measured and predicted phases of these elements, in the same method. Most of those were relaxed by a learned potential and then loosely by DFT, which in a few left the potential's cell as it was.", "In our tests the cohesive energies of 22 transition metals missed by 0.4 eV per atom on average, and a compound carries its elements' errors in proportion.", "The states at the Fermi level are averaged over about 0.1 eV.", "A label such as Sc1 counts that element's sites, in the structure's order.", "The formation energy is relative to hcp Sc (ferromagnetic in r²SCAN, unlike the real metal; the moments lower that metal by about 40 meV per Sc atom), hcp Mg, fcc Rh and α-Ga.", "Our list of phases has no other structure of this formula, so none was compared."], "values": {"formation_energy_eV_per_atom": -0.621, "energy_above_hull_meV_per_atom": 49, "cohesive_energy_eV_per_atom": 4.24, "band_gap_eV": 0.0, "states_at_fermi_level_per_eV_per_atom": 0.47, "unenhanced_sommerfeld_coefficient_mJ_per_K2_per_mol_of_atoms": 1.11, "density_g_per_cm3": 4.89, "volume_Å3_per_atom": 18.97, "magnetic_order": "none", "dimensions_of_bonding": 3, "is_polar": false, "nearest_neighbours_Å": {"Sc–Rh": 2.65, "Sc–Ga": 2.8, "Sc–Mg": 3.01}, "neighbours": {"Sc1": "3 Rh at 2.86 Å, 4 Ga (1 at 2.94 and 3 at 3.06 Å), 1 Mg at 3.07 Å and 6 Sc (3 at 3.18 and 3 at 3.31 Å)", "Sc2": "1 Rh at 2.65 Å, 4 Ga (3 at 2.80 and 1 at 2.94 Å), 3 Mg at 3.01 Å and 6 Sc (3 at 3.31 and 3 at 3.67 Å)", "Mg": "8 Sc (6 at 3.01 and 2 at 3.07 Å) and 6 Ga at 3.25 Å", "Rh": "8 Sc (2 at 2.65 and 6 at 2.86 Å) [cube]", "Ga": "8 Sc (3 at 2.80, 2 at 2.94 and 3 at 3.06 Å) and 3 Mg at 3.25 Å"}, "shortest_distances_of_other_pairs_Å": {"Rh–Ga": 3.48}, "lowest_mixture_of_other_formulas": [{"formula": "Sc3Ga2", "space_group": "I4/mcm", "share_of_atoms": 0.625, "formation_energy_eV_per_atom": -0.643, "structure_is_from": "the Materials Project"}, {"formula": "ScRh", "space_group": "Pm-3m", "share_of_atoms": 0.25, "formation_energy_eV_per_atom": -1.075, "structure_is_from": "the Materials Project"}, {"formula": "Mg", "share_of_atoms": 0.125}], "energy_above_that_mixture_meV_per_atom": 49}, "structure": {"cell": {"a": 4.76, "c": 23.199}, "sites": [["Sc", "6c", 0, 0, 0.1322], ["Sc", "6c", 0, 0, 0.3858], ["Mg", "3a", 0, 0, 0], ["Rh", "3b", 0, 0, 0.5], ["Ga", "6c", 0, 0, 0.2589]], "relaxed_in": "r²SCAN", "before_relaxation": {"source": "a calculated one from the Alexandria database", "space_group": "R-3m", "cell": {"a": 4.773, "c": 23.323}, "sites": [["Sc", "6c", 0, 0, 0.1316], ["Sc", "6c", 0, 0, 0.3849], ["Mg", "3a", 0, 0, 0], ["Rh", "3b", 0, 0, 0.5], ["Ga", "6c", 0, 0, 0.2581]]}}, "notes_on_the_results": {"notes": ["No lower state came from starting with parallel or opposed spins."]}, "run_times": {"relaxation_and_ground_state": ["The learned potential PET-MAD, first guess at the structure, which DFT may not use (8 atoms): 17 s on 4 vCPUs (AMD EPYC).", "r²SCAN single point, 6 runs (8 atoms): from 8 s (256 k-points, light settings) to 18 s (784 k-points) on 4 vCPUs (AMD EPYC), summing to 77 s.", "r²SCAN single point, 3 runs (16 atoms, 128 k-points, spin-polarised, light settings): 11 to 18 s each on 16 vCPUs (AMD EPYC), summing to 46 s.", "r²SCAN relaxation (8 atoms, 256 k-points, 4 steps): 12 s on 4 vCPUs (AMD EPYC).", "r²SCAN single point with band energies (8 atoms, 320 k-points, bands at 154 k-points): 9 s on 16 vCPUs (AMD EPYC).", "Together these used 22 vCPU-minutes."]}}